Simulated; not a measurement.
{"formula": "AgBS2", "space_group": "R3c", "property": "point defect", "of": {"defect": "S on B's site"}, "method": {"name": "HSE06 supercell at one k-point, with the atoms held where r²SCAN left them after a search in PBEsol, and corrected for its size", "program": "VASP 6.6.1, with our DFT code for the band gap and the permittivities, and pydefect 0.10.1 for the correction", "known_error": "This sort of defect wasn't checked systematically, but donors' levels deeper than 0.1 eV were 0.3 eV from measured ones on average, and anion vacancies' 0.5 eV; it binds localised holes less deeply than our study in r²SCAN, by up to 2 eV in the widest gaps."}, "notes": ["Charges from +3 to −1 were calculated, in a supercell of 48 atoms whose images lie 10.2 Å apart. There, at one mean-value k-point, away from Γ, VASP relaxed 17 defect structures with PBEsol, and then, with r²SCAN, the best at each charge that the defect held. A relaxation stops, often at its first step in the second functional, once it is predicted to gain under 4 meV more in the first or 8 meV in the second, and that gain is counted. One that runs out of steps may have up to 50 meV left. The size correction (after Kumagai and Oba) uses a static permittivity of 5.0 to 7.4 by axis.", "Only the nearest neighbours are listed, so longer bonds may be left out.", "The remaining notes are on the crystal's structure and ground state.", "r²SCAN puts Cu's and Ag's filled d levels too high, so such a compound's gap is typically 0.6 to 1.1 eV too narrow, and can close."], "caution": "Some of these results are doubtful; see the notes after them.", "values": {"host_band_gap_eV": 3.04, "stable_charges": [1, 0, -1], "transition_levels": [{"charges": "+1/0", "above_valence_band_eV": 1.11, "below_conduction_band_eV": 1.93}, {"charges": "0/-1", "above_valence_band_eV": 1.28, "below_conduction_band_eV": 1.76}]}, "structure": {"cell": {"a": 15.517, "c": 7.322}, "sites": [["Ag", "18b", 0.0131, 0.4686, 0], ["B", "18b", 0.021, 0.1208, 0.6265], ["S", "18b", 0.0429, 0.2461, 0.6417], ["S", "18b", 0.131, 0.0229, 0.1217]], "relaxed_in": "r²SCAN", "starting_structure": "a guess, made by putting other elements into another crystal's structure, and relaxing or resizing it with learned potentials"}, "ground_state": {"method": "r²SCAN", "program": "our DFT code", "energy_above_hull_meV_per_atom": 0, "magnetic_order": "none"}, "notes_on_the_results": {"notes": ["VASP then ran HSE06 on four of the defect's structures and on the perfect cell, with the atoms held. Those are the states that were stable in r²SCAN or might become so, and the hybrid hasn't tested any other charge. The valence-band top is the perfect cell's highest level, moved by r²SCAN's step from its k-point to the true top, and the gap of 3.0 eV is HSE06's by our DFT code.", "As the Fermi level rises through the gap, the defect's charge goes from +1 to 0, then −1. (+1/0) lies 1.11 eV above the valence-band top and 1.93 eV below the conduction-band bottom. (0/−1) lies 1.28 eV above the valence-band top and 1.76 eV below the conduction-band bottom.", "Counting from the valence-band top, the study from r²SCAN's energies, in the same gap, has (+1/0) unsettled at 0.94 eV; (0/−1) at 1.27 eV. That study's energy at a charge of 0 isn't plain r²SCAN's, whose self-interaction tends to spread a carrier. The trapped hole's energy is taken from its orbital, as calculated in the same structure without that carrier.", "At a charge of +1, it has 3 S at 2.01 to 2.14 Å, where B had 3 S at 1.81 Å, and lies 0.5 Å off the site. At a charge of 0, with one unpaired electron and 61% of the atoms' spin on two S, it has 2 S at 2.03 to 2.08 Å, where B had 3 S at 1.81 Å (of which 1 S is now 2.77 Å away), and lies 0.9 Å off the site. At a charge of −1, it has 2 S at 2.07 Å, where B had 3 S at 1.81 Å (of which 1 S is now 3.25 Å away), and lies 1.3 Å off the site, and 2 Ag atoms have moved 0.7 to 0.8 Å off their sites.", "With self-interaction taken out, the study in r²SCAN traps a hole 1.27 eV from the valence-band top, at a charge of 0. Methods can differ by half an eV or more on such a carrier, even on one structure.", "At a charge of −1 at least one starting structure didn't settle, or rearranged the whole cell, and is left out.", "The charge 0 is stable by only 0.08 eV, which is within this method's error, so it may not be stable at all. HSE06 often makes so wide a gap too narrow, by a few tenths of an eV or, in the widest, by over 2 eV, so levels may lie further from one edge or both than is given, and one just inside the true gap may be missed.", "The remaining notes are on the crystal's structure and ground state.", "Only estimates put some other structures of this formula higher, so one may still be lower. They rest partly on stored DFT results in our DFT code's r²SCAN+rVV10, shifted by a fit to the scale of our DFT code's r²SCAN, and partly on a structure that a learned potential relaxed, and DFT didn't."]}, "run_times": {"this_property": ["Our DFT code, r²SCAN single point (24 atoms, 28 k-points): 29 s on 4 vCPUs (Intel Xeon).", "Our DFT code, HSE06 single point with band energies (24 atoms, 28 k-points, bands at 2 k-points): 3.8 min on 16 vCPUs (AMD EPYC).", "Our DFT code, r²SCAN single point with band energies (24 atoms, 54 k-points, bands at 4 k-points): 52 s on 4 vCPUs (Intel Xeon).", "Our DFT code, r²SCAN DFPT Γ-point phonons, permittivity and Born charges with their ground state (24 atoms, 32 k-points, further k-points of its own for the field's response): 95 s on 16 vCPUs (AMD EPYC).", "pydefect, finite-size charge corrections, 23 runs: 2 to 5 s each on 4 vCPUs, summing to 52 s.", "Its runs, timed or not, include those on the perfect crystal, and the semilocal search for the defect's structures."]}}